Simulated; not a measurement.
{"formula": "Na2Se2", "space_group": "P6_3/mmc", "property": "phonon spectrum", "method": {"name": "harmonic phonons by finite displacements in r²SCAN+rVV10", "program": "The DFT code for the forces and phonopy 4.13 for the interpolation, with our own scripts for the force constants and sums", "known_error": "In our tests of r²SCAN on insulators without moments, the highest optical frequency at Γ, without any longitudinal shift, was typically 1.3% from the measured one (91 crystals) and the entropy at 298 K 1.2% (62), with nine in ten within about 6 and 4%, but one soft polar mode was 30% too low."}, "notes": ["The force constants are from frozen waves at 8 distinct wavevectors, on a superlattice that is at least 16 Å across.", "The LO–TO splitting is from Born charges and ε∞ found by perturbation theory with r²SCAN.", "The sums over the modes are given whether or not the crystal survives to each temperature, and leave out anharmonicity and thermal expansion.", "An instability between the calculated wavevectors could be missed, as could a weak one to a uniform strain.", "The Debye temperature is that of a Debye spectrum with the same mean frequency, and can lie far from the usual one, which rests on the sound waves.", "The dispersion's lines are in the reciprocal axes of the conventional cell, and run from Γ up to the wave that doubles the primitive cell. A point with * is interpolated, which is least sure for the lowest branches, and can make a real mode imaginary. At ζ = 0 the longitudinal modes have their shift for that direction."], "caution": "The crystal's structure or ground state is in some doubt; see the notes after the results.", "values": {"has_imaginary_modes": false, "highest_frequency_cm-1": 252, "optical_frequencies_at_gamma_cm-1": [47, 47, 55, 55, 80, 82, 82, 116, 150, 159, 159, 162, 164, 164, 169, 191, 191, 191, 191, 245, 252], "frequencies_at_zone_boundary_cm-1": {"A": [29, 29, 29, 29, 56, 56, 71, 71, 71, 71, 147, 147, 162, 162, 162, 162, 167, 167, 191, 191, 191, 191, 248, 248], "M": [45, 59, 60, 63, 64, 94, 94, 98, 103, 107, 118, 123, 140, 141, 147, 158, 164, 173, 188, 190, 196, 212, 250, 252], "L": [47, 47, 63, 63, 83, 83, 96, 96, 104, 104, 122, 122, 136, 136, 156, 156, 167, 167, 193, 193, 201, 201, 251, 251]}, "dispersion_cm-1": {"(ζ, 0, 0)": {"ζ = 0": [0, 0, 0, 47, 47, 55, 55, 80, 82, 82, 116, 150, 159, 162, 164, 164, 169, 170, 191, 191, 191, 222, 245, 252], "ζ = 1/8*": [19, 20, 38, 50, 56, 59, 60, 80, 84, 89, 116, 146, 152, 157, 164, 164, 166, 168, 191, 193, 196, 219, 246, 252], "ζ = 1/4*": [34, 37, 57, 59, 66, 71, 81, 85, 89, 98, 117, 136, 141, 152, 154, 163, 164, 169, 191, 195, 197, 215, 247, 252], "ζ = 3/8*": [43, 51, 60, 62, 66, 93, 93, 94, 98, 100, 117, 127, 140, 144, 149, 159, 164, 172, 190, 192, 195, 213, 249, 252], "ζ = 1/2": [45, 59, 60, 63, 64, 94, 94, 98, 103, 107, 118, 123, 140, 141, 147, 158, 164, 173, 188, 190, 196, 212, 250, 252]}, "(ζ, ζ, 0)": {"ζ = 0": [0, 0, 0, 47, 47, 55, 55, 80, 82, 82, 116, 150, 159, 162, 164, 164, 169, 170, 191, 191, 191, 222, 245, 252], "ζ = 1/6": [39, 48, 57, 64, 69, 81, 83, 83, 91, 100, 117, 132, 139, 150, 154, 159, 167, 168, 191, 192, 201, 211, 248, 252], "ζ = 1/4*": [50, 64, 70, 71, 82, 88, 91, 95, 100, 102, 119, 124, 133, 138, 152, 154, 170, 170, 191, 191, 199, 202, 250, 252], "ζ = 1/3": [59, 59, 82, 82, 87, 87, 96, 96, 102, 105, 122, 124, 124, 131, 152, 152, 171, 171, 192, 194, 194, 197, 251, 251], "ζ = 1/2": [45, 59, 60, 63, 64, 94, 94, 98, 103, 107, 118, 123, 140, 141, 147, 158, 164, 173, 188, 190, 196, 212, 250, 252]}, "(0, 0, ζ)": {"ζ = 0": [0, 0, 0, 47, 47, 55, 55, 80, 82, 82, 146, 150, 159, 159, 162, 164, 164, 171, 191, 191, 191, 191, 245, 252], "ζ = 1/8*": [8, 8, 15, 45, 45, 57, 57, 79, 81, 81, 146, 149, 160, 160, 163, 164, 164, 170, 191, 191, 191, 191, 245, 251], "ζ = 1/4*": [15, 15, 30, 40, 40, 61, 61, 74, 78, 78, 146, 148, 160, 160, 163, 163, 164, 170, 191, 191, 191, 191, 246, 251], "ζ = 3/8*": [22, 22, 35, 35, 44, 66, 66, 66, 75, 75, 147, 148, 161, 161, 163, 163, 166, 169, 191, 191, 191, 191, 247, 249], "ζ = 1/2": [29, 29, 29, 29, 56, 56, 71, 71, 71, 71, 147, 147, 162, 162, 162, 162, 167, 167, 191, 191, 191, 191, 248, 248]}}, "density_of_states": {"bin_width_cm-1": 20, "percent_of_modes": [0, 2, 9, 12, 15, 5, 11, 10, 11, 12, 5, 0, 8]}, "mean_frequency_cm-1": 134, "mean_frequency_by_element_cm-1": {"Na": 155, "Se": 113}, "debye_temperature_of_the_mean_frequency_K": 256, "widest_gap_cm-1": 23, "branch_groups": [{"branches": 10, "range_cm-1": [0, 107], "kinetic_energy_percent": {"Se": 86, "Na": 14}}, {"branches": 8, "range_cm-1": [116, 173], "kinetic_energy_percent": {"Na": 87, "Se": 13}}, {"branches": 4, "range_cm-1": [188, 222], "kinetic_energy_percent": {"Na": 88, "Se": 12}}, {"branches": 2, "range_cm-1": [245, 252], "kinetic_energy_percent": {"Se": 94}}], "zero_point_energy_meV_per_atom": 24.9, "vibrational_free_energy_meV_per_atom": {"50 K": 24, "100 K": 18, "200 K": -6, "298 K": -41, "600 K": -194, "1000 K": -456}, "vibrational_entropy_J_per_K_mol_atoms": {"50 K": 5.7, "100 K": 15.5, "200 K": 30.0, "298 K": 39.4, "600 K": 56.4, "1000 K": 69.1}, "isochoric_heat_capacity_J_per_K_mol_atoms": {"50 K": 10.0, "100 K": 18.2, "200 K": 22.8, "298 K": 23.9, "600 K": 24.7, "1000 K": 24.9}, "isochoric_specific_heat_at_298_K_J_per_g_K": 0.47, "mean_on_site_force_constant_N_per_m": {"Na": 35, "Se": 81}, "rms_displacement_along_one_axis_at_298_K_Å": {"Na": 0.151, "Se": 0.135}, "rms_displacement_along_one_axis_at_0_K_Å": {"Na": 0.073, "Se": 0.051}, "rms_displacement_by_axis_at_298_K_Å": {"Na": {"c": 0.159, "perpendicular to c": 0.146}, "Se": {"c": 0.125, "perpendicular to c": 0.139}}}, "measured": ["Measured on NaSe (P-62m): standard entropy 62.8 J/(mol K), or 31.4 J/(K·mol of atoms) (298 K).", "Measured on NaSe (P-62m): standard entropy 62.8 J/(mol K) (298 K)."], "structure": {"cell": {"a": 4.626, "c": 10.668}, "sites": [["Na", "2a", 0, 0, 0], ["Na", "2c", "1/3", "2/3", 0.25], ["Se", "4f", "1/3", "2/3", 0.6354]], "relaxed_in": "r²SCAN+rVV10", "starting_structure": "a calculated one from the Materials Project"}, "ground_state": {"method": "r²SCAN+rVV10", "program": "dft", "energy_above_hull_meV_per_atom": 0, "magnetic_order": "none"}, "notes_on_the_results": {"notes": ["The optical frequencies at Γ are without the shift of the longitudinal modes, which takes none above the highest.", "The zone's boundary is listed only where a wave doubles the cell. The softest mode there has 80% of its kinetic energy on Se and 20% on Na, and moves the atoms mostly perpendicular to c.", "The remaining notes are on the crystal's structure and ground state.", "Only estimates put some other structures of this formula higher, so one may still be lower. They rest partly on a stored DFT result in the DFT code's r²SCAN, shifted by a fit to the scale of the DFT code's r²SCAN+rVV10, and partly on a structure that a learned potential relaxed, and DFT didn't.", "At its size, the gap in r²SCAN+rVV10 is typically 20 to 40% too narrow, by our tests, and can be under half the real one."]}, "run_times": {"this_property": ["r²SCAN+rVV10 single point (8 atoms, 432 k-points): 30 s on 4 vCPUs (Intel Xeon).", "r²SCAN+rVV10 single point, 30 runs: from 20 s (16 atoms, 216 k-points) to 3.9 min (48 atoms, 72 k-points) on 16 vCPUs, summing to 42 min.", "r²SCAN DFPT permittivity and Born charges with their ground state (8 atoms, 147 k-points, further k-points of its own for the field's response): 29 s on 16 vCPUs (AMD EPYC).", "phonopy, phonon spectrum and thermal properties from given force constants (8 atoms): 2 s on 4 vCPUs (AMD EPYC).", "phonopy, phonon density of states from given force constants (8 atoms): 2 s on 4 vCPUs (AMD EPYC).", "phonopy, phonon dispersion from given force constants (8 atoms): 1 s on 4 vCPUs (AMD EPYC).", "Together these used 11 vCPU-hours."]}}